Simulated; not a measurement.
{"formula": "Ni3Ge", "space_group": "Pm-3m", "property": "dilute substitutional solute", "of": {"solute": "B", "on_the_site_of": "Ge"}, "method": {"name": "r²SCAN supercell, relaxed in a fixed cell and corrected for its strain", "program": "dft", "known_error": "In pure non-magnetic metals, plain r²SCAN missed 22 measured heats of solution by 0.13 eV on average and up to 0.5, 32 changes of volume by 0.6 Å³ and up to 3.8, with transition metals' the worst, and 18 bindings with a vacancy by 0.07 eV and up to 0.2, and all three heats at saturation were 0.3 to 0.7 eV too high; no compound was checked."}, "notes": ["One atom of B took the place of one of Ge in a supercell of 64 atoms that repeats every 10.0 Å, and the atoms were relaxed in the fixed cell.", "No site between the atoms was calculated, and B usually prefers one in a metal. Each relaxation kept its starting symmetry, so a lower form with less would have been missed. Zero-point motion and the entropy of vibrations are left out."], "caution": "The crystal's structure or ground state is in some doubt; see the notes after the results.", "structure": {"cell": {"a": 3.533}, "sites": [["Ni", "3c", 0, 0.5, 0.5], ["Ge", "1a", 0, 0, 0]], "relaxed_in": "r²SCAN", "starting_structure": "a calculated one from the Materials Project"}, "values": {"replaces": "Ge", "heat_of_solution_from_its_element_eV": 0.88, "chemical_potential_of_the_replaced_atom_for_that_heat_from_its_element_eV": -0.98, "heat_of_solution_at_saturation_eV": 1.84, "change_of_volume_Å3_per_solute_atom": -6.5}, "ground_state": {"method": "r²SCAN", "program": "dft", "energy_above_hull_meV_per_atom": 0, "magnetic_order": "none"}, "notes_on_the_results": {"notes": ["Its heat of solution on Ge is 0.88 eV, counted from α-rhombohedral B (space group R-3m). That is for the growth of the host that favours the solute most, with a chemical potential, counted from the element at 0 K, of −0.98 eV for Ge, in equilibrium with elemental Ni. At saturation the heat on Ge is 1.84 eV, with chemical potentials, counted from the elements at 0 K, of −0.79 eV for B and −0.80 eV for Ge, in equilibrium with solid Ni₃B from the Materials Project. The higher that is, the less dissolves there. The other elements' sites weren't calculated, and may be cheaper.", "Relaxing moves the nearest atoms: 12 Ni by 0.08 Å inwards on average. By the cell's stress and the host's bulk modulus, each atom of B would shrink the crystal by 6.5 Å³, or 59% of a mean atom's volume. For the fixed cell's strain, 0.03 eV has been taken off its energy there. The B itself has next to no moment. The cell has a net moment of 3.50 μB. The host's largest moments, up to 0.19 μB, are on 12 Ni at 2.5 Å from the solute's site. The heat is that of this magnetic state, though a real metal may screen such moments, and the functional may overstate them.", "The remaining notes are on the crystal's structure and ground state.", "Learned potentials relaxed some other structures of this formula and put them higher, and DFT didn't calculate them, so one may still be lower."]}, "run_times": {"this_property": ["Choice of a supercell: 2 s on 16 vCPUs (AMD EPYC).", "r²SCAN single point, 3 runs (4 atoms, 3,456 k-points): 6 to 10 s each on 4 vCPUs (AMD EPYC), summing to 23 s.", "r²SCAN single point, 2 runs (64 atoms, spin-polarised): 32 s (3×3×3 k-mesh) and 2.0 min (6×6×6 k-mesh) on 16 vCPUs (AMD EPYC).", "r²SCAN relaxation in a fixed cell, 3 runs (64 atoms, 3×3×3 k-mesh, 4 steps): from 23 s to 45 s (spin-polarised) on 16 vCPUs (AMD EPYC), summing to 91 s.", "Together these used 67 vCPU-minutes.", "Its runs, timed or not, include those on the perfect crystal, but not any shared ones behind its elements' energies and its competing phases."]}}